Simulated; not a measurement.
{"step": "Si–H + H₂O → Si–OH + H₂", "site": "a dangling bond on Si, backed by three Si (a model of the Pb1 centre)", "place": "1.0 Å into the Si from interface 2, Si(001) under Si₄O₅N₂", "stack": "Si₄O₅N₂ on Si(001)", "series": ["a molecule that takes the H off one passivated site (at H122, a dangling bond on Si, backed by three Si (a model of the Pb1 centre)) in a stack of Si₄O₅N₂ on Si(001), by the molecule", "water at one passivated site (at H122, a dangling bond on Si, backed by three Si (a model of the Pb1 centre)) in a stack of Si₄O₅N₂ on Si(001), by the passivant", "the step X–H + H₂O → X–OH + H₂ (X is the site's own atom), at the dangling bonds in a stack of Si₄O₅N₂ on Si(001)"], "model": "The clean cell has 236 atoms and is 11.5 × 11.5 Å in the plane. It repeats 18 Å of Si and 11 Å of amorphous Si₄O₅N₂, with no vacuum. In the plane the Si has r²SCAN's lattice constant (a = 5.444 Å). The film is one small, fully bonded network of about 2.4 g/cm³, which stands in for the glass. The channel's atoms with one, two and three bonds to O or N number 4, 4 and 1 at interface 1, and 4, 5 and 3 at interface 2. The cell is one of 48 networks that were annealed by switching bonds under a model of springs, with six H atoms on chosen sorts of site. The learned potential PET-MAD relaxed the lowest, and r²SCAN chose among eight for a low energy, a clean gap, a small field in the channel and a usual density. The cell was aged until 47 anneals and pushes with PET-MAD proposed nothing that r²SCAN put 0.01 eV lower. r²SCAN then relaxed its atoms and its period. A real interface has many local structures, and this is only one.", "method": "Plane-wave PAW DFT in our DFT code, with waves that fade out about a cutoff of 510 eV and end at 561, the one k-point (¼, ¼, ¼) and 0.01 eV of Gaussian smearing. A model of springs sketched routes for this step, with its possible partners and the sides from which they meet. PET-MAD and another learned potential followed those, and proposed 8 routes. The meta-GGA r²SCAN took a single point at each one's top, and relaxed the ends of each, with all atoms free in a fixed lattice. It ran a climbing-image nudged elastic band of five inner images on 2 of them, and the one with about the lowest top is given, with a preference for the named bonds and for low ends. The screened hybrid HSE06 then relaxed that route's ends and band again. The values in the double range-separated hybrid HISS are single points on HSE06's structures. The values in r²SCAN+rVV10 and the GGA RPBE are single points on r²SCAN's structures. The periodic images of each stage's fitted dipole are removed by this study's own model of layered dielectrics. Every functional's start, top and end were solved with a search for lower electronic states. This is one step at one site of one model, and another mechanism can be lower. The energies have no vibrations, tunnelling or temperature.", "known_errors": "Against 10 measured activation energies of H₂'s reaction with dangling bonds and of the H's loss, with zero-point terms, HSE06 was 0.35 eV off on average (16% of their size). That missed our marks, but beat predicting no change between like cases. The others' mean misses were: HISS 0.36 eV (17%), r²SCAN 0.39 eV (18%). At the Si and Ge of a channel, its barriers counted from H₂ in the gas were on average 0.33 eV too low (21%), and its energies to free an H atom 0.48 eV too high (18%). Some of the measured barriers count from H₂ dissolved in the oxide, which could move that first error by 0.1 eV (6%) either way. Those are all in Si, SiGe, SiC or SiO₂, and no other material's, passivant's or step's energy was checked. In 162 cases drawn at random, a wider search from another seed found a top over 0.1 eV lower in r²SCAN for 11, by up to 1.05 eV (65% of its barrier). In 124 cases, VASP's r²SCAN barrier on the same structures differed by 0.01 eV on average (0.9%).", "notes": ["In HSE06 and r²SCAN the step between the relaxed ends differs from its name, as Si4–O238 also breaks.", "In r²SCAN another route's end, with the products placed otherwise, lies 0.47 eV under this one's, so the barrier from there is that much higher."], "conventions": "The reaction energy is the end's less the start's. Each is this route's own local minimum, with the reactants or the products side by side, and their lowest form can lie well under it. Atoms keep their numbers in the clean stack, but for added ones and the site's own H, which follow those, and z runs across the layers. Each near atom is given in one periodic image, so a bond may cross the cell's edge. An IAO charge is an atom's charge in our DFT code's intrinsic atomic orbitals.", "bonds_in_HSE06": {"broken": ["Si2–H237", "Si4–O238", "O238–H240"], "formed": ["Si2–O238", "H237–H240"]}, "barrier_eV": {"HSE06": 1.95, "HISS": 2.07, "r²SCAN": 2.1, "r²SCAN+rVV10": 2.09, "RPBE": 2.04}, "reverse_barrier_eV": {"HSE06": 1.22, "HISS": 1.31, "r²SCAN": 1.47, "r²SCAN+rVV10": 1.46, "RPBE": 1.37}, "reaction_energy_eV": {"HSE06": 0.74, "HISS": 0.76, "r²SCAN": 0.63, "r²SCAN+rVV10": 0.63, "RPBE": 0.67}, "eV over the neutral passivated site alone and H₂O in the gas": {"start": {"HSE06": -0.08, "HISS": -0.17, "r²SCAN": -0.28, "r²SCAN+rVV10": -0.51, "RPBE": 0.48}, "top": {"HSE06": 1.88, "HISS": 1.9, "r²SCAN": 1.82, "r²SCAN+rVV10": 1.59, "RPBE": 2.52}, "end": {"HSE06": 0.66, "HISS": 0.59, "r²SCAN": 0.35, "r²SCAN+rVV10": 0.13, "RPBE": 1.15}}, "agreement_of_the_functionals": {"spread_of_the_barrier": "0.15 eV, or 8% of HSE06's barrier", "all_give_the_reaction_energy_one_sign": true}, "paths": {"HSE06": {"distance_along_it_angstrom": [0.0, 1.86, 3.5, 5.16, 6.81, 8.27, 9.84], "uncorrected_energy_eV": [0.0, 0.12, 0.69, 1.4, 1.84, 1.94, 0.73], "lengths_angstrom": {"Si2–H237": [1.47, 1.47, 1.48, 1.5, 2.18, 2.58, 2.67], "Si2–O238": [4.37, 3.59, 3.15, 2.09, 1.8, 1.73, 1.65], "Si4–O238": [1.85, 1.84, 2.08, 2.85, 3.3, 3.59, 3.49], "H237–H240": [3.45, 2.83, 1.93, 2.01, 2.04, 1.16, 0.74], "O238–H240": [0.99, 1.0, 0.97, 0.98, 1.01, 1.1, 2.2]}}, "r²SCAN": {"distance_along_it_angstrom": [0.0, 1.74, 3.36, 5.03, 6.47, 7.59, 8.62], "uncorrected_energy_eV": [0.0, 0.11, 0.58, 1.33, 2.09, 0.79, 0.62], "lengths_angstrom": {"Si2–H237": [1.47, 1.48, 1.48, 1.49, 1.8, 2.45, 2.69], "Si2–O238": [4.4, 3.66, 3.21, 2.28, 1.8, 1.66, 1.65], "Si4–O238": [1.86, 1.85, 2.0, 2.75, 3.11, 3.18, 3.49], "H237–H240": [3.47, 2.85, 2.04, 1.99, 1.15, 0.75, 0.74], "O238–H240": [1.0, 1.0, 0.97, 0.97, 1.15, 1.98, 2.25]}}}, "hydrogen's_vibrations_in_r²SCAN": {"moving_atoms_with_all_others_held": ["H237", "H240"], "harmonic_modes_per_cm": {"start": [607, 729, 858, 1325, 2261, 2996], "top": ["1283i", 573, 1038, 1256, 1534, 1838], "end": [280, 372, 479, 711, 808, 4377]}, "zero_point_energy_to_add_eV": {"barrier": {"H": -0.157, "D": -0.111}, "reverse_barrier": {"H": -0.049, "D": -0.035}, "reaction_energy": {"H": -0.108, "D": -0.077}}}, "rates": {"about": "Estimates as (kT/h) exp(−barrier/kT), with any zero-point term above, and with no entropy or tunnelling. They are for atoms that already lie as at that end, so the supply of a reactant isn't in them. A barrier under 0.15 eV has none, nor has a path with no top between its ends, or an end that is held or that lies over a dip. The isotope ratio is from the harmonic partition functions of the modes above. An error of 0.1 eV is a factor of 18 at 125 °C, and of 6 at 400 °C.", "forward at 125 °C": {"log10_per_second": {"HSE06": -9.8, "HISS": -11.3, "r²SCAN": -11.7, "r²SCAN+rVV10": -11.5, "RPBE": -10.9}, "spread_in_decades": 1.9, "rate_over_that_with_D_for_every_moving_H": 4.2}, "forward at 400 °C": {"log10_per_second": {"HSE06": -0.3, "HISS": -1.2, "r²SCAN": -1.4, "r²SCAN+rVV10": -1.3, "RPBE": -1.0}, "spread_in_decades": 1.1, "rate_over_that_with_D_for_every_moving_H": 2.5}, "reverse at 125 °C": {"log10_per_second": {"HSE06": -1.9, "HISS": -3.0, "r²SCAN": -5.1, "r²SCAN+rVV10": -4.9, "RPBE": -3.8}, "spread_in_decades": 3.2, "rate_over_that_with_D_for_every_moving_H": 2.5}, "reverse at 400 °C": {"log10_per_second": {"HSE06": 4.4, "HISS": 3.7, "r²SCAN": 2.5, "r²SCAN+rVV10": 2.6, "RPBE": 3.3}, "spread_in_decades": 1.9, "rate_over_that_with_D_for_every_moving_H": 2.2}}, "electrons_in_HSE06": {"gap of Si, eV": 1.13, "start": {"iao_charges": {"H237": -0.08, "O238": -0.64, "H239": 0.42, "H240": 0.41, "Si2": 0.03}}, "top": {"iao_charges": {"H237": -0.26, "O238": -0.66, "H239": 0.41, "H240": 0.33, "Si2": 0.35}}, "end": {"iao_charges": {"H237": 0.0, "O238": -0.81, "H239": 0.39, "H240": 0.03, "Si2": 0.49}}}, "ends_in_HSE06": {"start": [{"atom": "H237", "bonds_angstrom": {"Si2": 1.473}}, {"atom": "O238", "bonds_angstrom": {"H239": 0.961, "H240": 0.995, "Si4": 1.845}, "bond_angles_degrees": [111.3, 113.8, 116.2]}, {"atom": "H239", "bonds_angstrom": {"O238": 0.961}}, {"atom": "H240", "bonds_angstrom": {"O238": 0.995}}, {"atom": "Si2", "bonds_angstrom": {"H237": 1.473, "Si10": 2.321, "Si3": 2.328, "Si11": 2.332}, "bond_angles_degrees": [100.5, 105.1, 107.1, 109.5, 115.6, 117.3]}], "end": [{"atom": "H237", "bonds_angstrom": {"H240": 0.745}}, {"atom": "O238", "bonds_angstrom": {"H239": 0.957, "Si2": 1.645}, "bond_angles_degrees": [117.4]}, {"atom": "H239", "bonds_angstrom": {"O238": 0.957}}, {"atom": "H240", "bonds_angstrom": {"H237": 0.745}}, {"atom": "Si2", "bonds_angstrom": {"O238": 1.645, "Si10": 2.311, "Si3": 2.347, "Si11": 2.363}, "bond_angles_degrees": [99.7, 103.7, 103.8, 111.5, 115.4, 121.7]}]}, "near_atoms_in_HSE06_angstrom": {"start": {"H240": [-0.28, 3.39, -0.62], "O238": [-1.0, 3.88, -0.13], "H237": [-0.95, 0.19, 0.49], "H239": [-1.87, 3.67, -0.49], "O208": [-0.38, 0.09, -1.81], "Si2": [-0.47, 0.03, 1.87], "Si3": [1.83, 0.0, 1.52], "O232": [2.15, 0.9, 0.22], "O195": [0.76, 2.4, -1.36], "Si159": [-0.86, -1.44, -2.06], "Si166": [0.0, 1.5, -2.49], "N133": [-2.21, -1.73, -1.02], "O228": [0.27, -2.51, -1.64], "O214": [-2.84, 0.92, -1.3], "Si184": [2.28, 2.11, -0.82], "O121": [2.42, -1.5, 1.43], "Si172": [-3.3, -0.48, -0.6], "O233": [-3.41, -0.2, 1.0], "Si11": [-0.95, -2.02, 2.87], "O217": [2.4, -0.97, -2.67], "O230": [0.76, 3.73, 1.37], "Si181": [1.2, -3.7, -1.02], "Si10": [-0.95, 1.94, 3.09], "N138": [-1.32, 2.5, -2.88], "N142": [1.0, -4.01, 0.69], "Si164": [-2.85, 1.76, -2.68], "Si1": [-0.54, -3.96, 1.48], "Si4": [-0.92, 3.82, 1.71], "N130": [2.9, -3.32, -1.25], "O219": [-2.65, 3.84, 1.54], "O229": [-3.95, 2.93, -2.53], "Si9": [-4.25, 3.91, 1.46], "O226": [-4.56, 4.01, -0.15]}, "top, those over 0.1 Å from the start": {"H240": [0.0, 0.0, 0.0], "O238": [-0.78, 0.57, 0.52], "H237": [0.92, -0.7, 0.09], "H239": [-1.53, 0.94, 0.03], "O208": [-0.46, 0.02, -2.03], "Si2": [-0.38, 0.15, 2.15], "Si3": [1.83, -0.09, 1.38], "O232": [2.35, 1.08, 0.35], "O195": [0.75, 2.23, -1.36], "Si159": [-0.89, -1.53, -2.17], "O228": [0.24, -2.6, -1.74], "O121": [2.57, -1.54, 1.47], "O233": [-3.38, -0.29, 0.97], "O230": [0.54, 3.76, 1.19], "Si10": [-0.95, 2.0, 3.37], "Si4": [-0.9, 3.84, 1.99], "O219": [-2.35, 3.79, 1.17], "Si9": [-3.99, 3.89, 1.37]}, "end, those over 0.1 Å from the start": {"H240": [0.49, -0.85, -0.17], "O238": [-0.92, 0.69, 0.53], "H237": [0.68, -1.46, 0.21], "H239": [-1.67, 1.29, 0.5], "O208": [-0.43, -0.01, -2.02], "Si2": [-0.4, 0.2, 2.01], "Si3": [1.9, 0.06, 1.59], "O195": [0.74, 2.27, -1.37], "Si159": [-0.9, -1.55, -2.19], "O228": [0.21, -2.68, -1.84], "O121": [2.51, -1.44, 1.51], "O230": [0.55, 3.77, 1.21], "Si10": [-0.91, 1.98, 3.39], "Si4": [-0.89, 3.84, 2.02], "O219": [-2.33, 3.76, 1.19], "Si9": [-3.98, 3.87, 1.36]}}, "other_routes_in_r²SCAN": ["Its top lies 0.00 eV over the given one's, and in it Si4–O238 also breaks."], "run_times": ["r²SCAN relaxation in our DFT code (236 atoms): 60 s on 16 vCPUs (AMD EPYC).", "r²SCAN single point with a search for lower states in our DFT code (236 atoms): 93 s on 16 vCPUs (AMD EPYC).", "sketches of the reaction's routes from a model of springs: 4 s on 2 vCPUs (Intel Xeon).", "searches for saddles and their ends with a learned potential, and not DFT (239 atoms): 108 s on one shared H100.", "r²SCAN single point in our DFT code, 8 runs (239 atoms): 31 to 129 s each on 16 vCPUs (AMD EPYC, AMD EPYC 9755, Intel Xeon).", "r²SCAN relaxation of a reaction's end in our DFT code, 16 runs (239 atoms): 71 to 253 s each on 16 vCPUs (AMD EPYC, AMD EPYC 9755, Intel Xeon, Intel Xeon 6975P-C).", "search of the reaction's routes with the learned potential PET-MAD (239 atoms): 962 s on 16 vCPUs (AMD EPYC).", "r²SCAN elastic band in our DFT code, 2 runs (239 atoms): 1,470 to 2,063 s each on 16 vCPUs (Intel Xeon).", "r²SCAN single point with a search for lower states in our DFT code, 3 runs (239 atoms): 10 to 14 s each on one H100.", "HSE06 relaxation in our DFT code (236 atoms): 245 s on 16 vCPUs (AMD EPYC).", "HSE06 single point with a search for lower states in our DFT code (236 atoms): 29 s on one H200.", "HSE06 relaxation of a reaction's end in our DFT code, 2 runs (239 atoms): 14 to 17 s each on one H100.", "HSE06 elastic band in our DFT code (239 atoms): 154 s on one H100.", "HSE06 single point with a search for lower states in our DFT code, 3 runs (239 atoms): 30 to 31 s each on one H100.", "HISS single point with a search for lower states in our DFT code, 3 runs (239 atoms): 45 to 52 s each on one H100.", "HISS single point with a search for lower states in our DFT code (236 atoms): 48 s on one H200.", "RPBE single point with a search for lower states in our DFT code, 3 runs (239 atoms): 10 to 18 s each on one H100.", "RPBE single point with a search for lower states in our DFT code (236 atoms): 75 s on 16 vCPUs (AMD EPYC).", "r²SCAN+rVV10 single point with a search for lower states in our DFT code, 3 runs (239 atoms): 11 to 20 s each on one H100.", "r²SCAN+rVV10 single point with a search for lower states in our DFT code (236 atoms): 316 s on 16 vCPUs (Intel Xeon).", "r²SCAN displacements of hydrogen in our DFT code, 3 runs (239 atoms): 303 to 411 s each on 16 vCPUs (AMD EPYC, AMD EPYC 9755)."]}